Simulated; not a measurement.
{"title": "PH₂* → PH* + H*, at the two atoms of one dimer (C–PH₂ and bare C) on otherwise H-covered diamond(001)-2×1", "sort": "decomposition of an adsorbed fragment", "process": "epitaxy on diamond from the vapour, or its doping, pretreatment or contamination", "equation": "PH₂* → PH* + H*", "surface": "H-covered diamond(001)-2×1: rows of dimers, eight to a cell. Each dangling bond bears H, except at the reacting site. The site is the two atoms of one dimer (C and C), of which the first bears PH₂ and the second nothing. What it costs to uncover a site isn't counted. In the equation, * marks a group on the surface.", "series": [{"series": "decomposition of an adsorbed fragment, as the reaction changes (crystal: diamond; face: (001)-2×1; cover of the other sites: H; site: the two atoms of one dimer; other atom's group: nothing)", "what_changes": "the reaction", "here": "PH₂* → PH* + H*, at the two atoms of one dimer (C–PH₂ and bare C)"}, {"series": "decomposition of an adsorbed fragment, as the crystal changes (reaction: PH₂* → PH* + H*; face: (001)-2×1; cover of the other sites: H; site: the two atoms of one dimer; other atom's group: nothing)", "what_changes": "the crystal", "here": "diamond, at the two atoms of one dimer (C–PH₂ and bare C)"}, {"series": "decomposition of an adsorbed fragment, as the face changes (reaction: PH₂* → PH* + H*; crystal: diamond; cover of the other sites: H; other atom's group: nothing)", "what_changes": "the face", "here": "(001)-2×1, at the two atoms of one dimer (C–PH₂ and bare C)"}], "method": {"slab": "The slab has 7 atomic layers, and was built at the bulk's r²SCAN+rVV10 lattice constants. Its lowest two layers are held, as is the underside's ending of H on dimers. The top's reconstruction and cover were chosen, and weren't tested against others. For this record DFT relaxed all but the 48 held atoms of the slab's 145 (PC₁₁₂H₃₂), in a periodic cell of 10.06 by 10.06 Å at 90° (1.01 nm²) that is 20 Å high.", "dft": "Plane-wave PAW DFT in our DFT code, with a cutoff of 510 eV (around which the plane waves fade out), a 2×2 mesh of k-points shifted from Γ by 0.5 and 0.5 of a step, Gaussian smearing of 0.02 eV and a dipole correction. Structures were converged on r²SCAN+rVV10's own forces, to 0.03 eV/Å unless a doubt says otherwise, by our optimiser, in which a learned potential only chooses the next point. Each energy is then a single point with a search for lower electronic states, magnetic ones included. The values in HSE06-D3(BJ), rev-vdW-DF2, RPBE and ωB97M-V are such single points on r²SCAN+rVV10's structures, and not those methods' own minima or saddles. RPBE has no dispersion term, so can put a state that dispersion binds, as it does a large adsorbed molecule, far too high.", "search": "Paths were searched with the potential PET-MAD (PET-MAD-S 1.6, learned from r²SCAN without spin), with D3(BJ) added. From 1 choice of reacting atoms it relaxed 95 poses with the bonds half made, tried to climb from 1 of them to saddles, and drove the bonds from 10 other starts, and found 11 paths, repeats included. One of the lowest paths was then tried in DFT. Each saddle has a negative curvature in DFT, and was followed down on both sides. A lower path, or another reaction altogether, may exist.", "clusters": "A value “on a cluster” is the slab's in ωB97M-V, plus the named method's less ωB97M-V's on C4H10P, which is cut from each structure around the reacting atoms, with H on its 8 cut bonds. A gas is its own cluster. Those runs are our DFT code's, all-electron and scalar-relativistic, with the functionals in x2c-TZVPPall with added diffuse functions, and with no counterpoise correction. CCSD(T) is on restricted Hartree–Fock orbitals, with a frozen core and frozen natural orbitals, in x2c-TZVPPall, and MP2 adds the step to x2c-QZVPPall with diffuse functions, without extrapolating. Whatever the cluster leaves out, such as most of a molecule's binding by dispersion, stays the hybrid's. As a test of the cut, the change from r²SCAN+rVV10 to ωB97M-V in the barrier differs by 0.02 eV between cluster and slab, or 3% of that value.", "zero_point_terms": "They are harmonic, from the vibrations of 7 atoms at and around the reacting bonds, with all the others held. Each is for r²SCAN+rVV10's own states, and needn't suit a method whose value is between others.", "warnings": "The optimiser's points go through the program's interface for dynamics, which can warn of a trajectory's energy whenever the search jumps to an unrelated structure. A real change of electronic state at a given structure shows against its single point, and is then listed as a doubt."}, "known_errors": ["This sort of step missed our check against measurements. Against a barrier that we estimated from the measured lifetime of SiH₃ on Si(001) and an assumed prefactor, with zero-point terms added and the lowest of our mechanisms, r²SCAN+rVV10 was 0.34 eV too low (36% of its size). On the same structures the error was 0.34 eV (37%) in HSE06-D3(BJ), 0.53 eV (56%) in rev-vdW-DF2, 0.40 eV (43%) in RPBE.", "In 94 random steps of this kind, a second search with two to four times the tries found a path more than 0.1 eV lower, or one with no barrier, in 6, where barriers averaged 1.0 eV. Six slower ones hadn't ended, and neither search can find a mechanism that wasn't among its routes.", "On our structures, mostly of non-metals, VASP's single points repeated 133 of r²SCAN+rVV10's barriers to 0.008 eV on average (1% of their mean size), and 159 reaction energies to 0.012 eV (1%). A finer k-mesh moved such values by under 0.01 eV on average (under 1%), and by 0.17 eV at most.", "Energies are electronic ones, extrapolated to no smearing, with no zero-point, thermal or entropy terms and no spin–orbit coupling. They hold for this slab and coverage, and the slab's size wasn't varied for this case."], "reacting_bonds": {"site_and_mechanism": "the group's H moves to a surface C atom that is bonded to its site", "bonds_to_form": ["H145–C7"], "bonds_to_break": ["P143–H145"]}, "outcome": "One saddle was found on the path.", "values": [{"quantity": "barrier", "definition": "The energy of the saddle less that of the surface before the step.", "eV": {"r²SCAN+rVV10": 0.68, "CCSD(T) on a cluster": 0.78, "HSE06-D3(BJ)": 0.7, "rev-vdW-DF2": 0.56, "RPBE": 0.59, "ωB97M-V": 0.81}, "agreement": "The slab's 4 methods with dispersion span 0.25 eV, or 37% of r²SCAN+rVV10's value.", "zero_point_term_to_add_eV": {"r²SCAN+rVV10": -0.09}}, {"quantity": "reverse barrier", "definition": "The energy of the saddle less that of the path's end.", "eV": {"r²SCAN+rVV10": 1.7, "CCSD(T) on a cluster": 1.92, "HSE06-D3(BJ)": 1.78, "rev-vdW-DF2": 1.61, "RPBE": 1.59, "ωB97M-V": 1.9}, "agreement": "The slab's 4 methods with dispersion span 0.29 eV, or 17% of r²SCAN+rVV10's value.", "zero_point_term_to_add_eV": {"r²SCAN+rVV10": -0.16}}, {"quantity": "reaction energy", "definition": "The energy of the path's end less that of the surface before the step. It's negative where the step releases energy. The product is the minimum in which this path ends, and may not be the lowest.", "eV": {"r²SCAN+rVV10": -1.01, "CCSD(T) on a cluster": -1.13, "HSE06-D3(BJ)": -1.08, "rev-vdW-DF2": -1.06, "RPBE": -1.0, "ωB97M-V": -1.09}, "agreement": "The slab's 4 methods with dispersion agree on the sign, and span 0.08 eV, or 8% of r²SCAN+rVV10's value. RPBE, without dispersion, has the same sign as r²SCAN+rVV10.", "zero_point_term_to_add_eV": {"r²SCAN+rVV10": 0.07}}], "rate_constants": {"about": "log₁₀ of rates in s⁻¹ over one saddle at one site, by harmonic transition-state theory. Each takes its method's energies, and r²SCAN+rVV10's quantum vibrations of the atoms that the zero-point terms cover, with those under 50 cm⁻¹ raised to that. The spread is that of the methods with dispersion. It isn't the whole error, since tunnelling, other paths, anharmonic motion and the other atoms' entropy are left out. None is given where a barrier is too low for the theory, or from a molecule that the method binds by under 3kT. They haven't been checked against measurements, and aren't rates of growth or etching.", "tables": [{"of": "From the surface before the step over the saddle.", "rates": [{"celsius": 700, "log10_per_second": {"r²SCAN+rVV10": 9.8, "CCSD(T) on a cluster": 9.2, "HSE06-D3(BJ)": 9.7, "rev-vdW-DF2": 10.4, "RPBE": 10.3, "ωB97M-V": 9.1}, "spread_in_decades": 1.3}, {"celsius": 900, "log10_per_second": {"r²SCAN+rVV10": 10.3, "CCSD(T) on a cluster": 9.9, "HSE06-D3(BJ)": 10.2, "rev-vdW-DF2": 10.9, "RPBE": 10.7, "ωB97M-V": 9.8}, "spread_in_decades": 1.1}, {"celsius": 1100, "log10_per_second": {"r²SCAN+rVV10": 10.7, "CCSD(T) on a cluster": 10.4, "HSE06-D3(BJ)": 10.7, "rev-vdW-DF2": 11.2, "RPBE": 11.1, "ωB97M-V": 10.3}, "spread_in_decades": 0.9}]}, {"of": "Backwards from the path's end over the saddle.", "rates": [{"celsius": 700, "log10_per_second": {"r²SCAN+rVV10": 5.0, "CCSD(T) on a cluster": 3.9, "HSE06-D3(BJ)": 4.6, "rev-vdW-DF2": 5.5, "RPBE": 5.6, "ωB97M-V": 4.0}, "spread_in_decades": 1.6}, {"celsius": 900, "log10_per_second": {"r²SCAN+rVV10": 6.5, "CCSD(T) on a cluster": 5.5, "HSE06-D3(BJ)": 6.1, "rev-vdW-DF2": 6.8, "RPBE": 6.9, "ωB97M-V": 5.6}, "spread_in_decades": 1.3}, {"celsius": 1100, "log10_per_second": {"r²SCAN+rVV10": 7.5, "CCSD(T) on a cluster": 6.7, "HSE06-D3(BJ)": 7.2, "rev-vdW-DF2": 7.8, "RPBE": 7.9, "ωB97M-V": 6.7}, "spread_in_decades": 1.1}]}]}, "states": {"about": "All of these are r²SCAN+rVV10's, unless a key names another method. An atom's number is its place in the cell, and a bonded neighbour is any atom within about 1.3 times the sum of the covalent radii, which at a saddle can be a mere contact. Energies count from the surface before the step, with any arriving gas far away. An imaginary wavenumber is from DFT's curvature along a direction that the optimiser's model gave, so its size is a lower limit. Stiff vibrations are the harmonic ones above 1300 cm⁻¹, of the atoms around the reacting bonds alone. Atoms' moments are Hirshfeld's. A slab's gap and edges are those of the whole thin slab at its k-points, surface states and underside included, so they aren't the material's own. Those points omit Γ, so they can overstate even the slab's gap, and serve only to compare states. The dipole is the whole cell's, and is positive where its positive end is on top.", "in_order": [{"state": "the surface before the step", "is": "a minimum", "energy_eV": 0.0, "lengths_Å": {"H145–C7": 2.84, "P143–H145": 1.42}, "stiff_vibrations_per_cm": [2388, 2390], "bonded_neighbours_Å": {"C7": "C27 1.51, C23 1.51, C6 1.58", "P143": "H145 1.42, H144 1.42, C6 1.88", "H145": "P143 1.42"}, "bader_charges_e": {"C7": -0.08, "P143": 1.45, "H145": -0.52}, "moments_muB": {"cell": 1.0, "C7": 0.62}, "gap_eV": {"r²SCAN+rVV10": 2.58, "HSE06-D3(BJ)": 3.3}, "band_edges_from_the_vacuum_eV": {"r²SCAN+rVV10": {"highest_filled": -4.5, "lowest_empty": -1.92}, "HSE06-D3(BJ)": {"highest_filled": -4.93, "lowest_empty": -1.63}}, "dipole_e_Å": -0.09}, {"state": "the path's start", "is": "a minimum", "energy_eV": 0.0, "lengths_Å": {"H145–C7": 2.84, "P143–H145": 1.42}}, {"state": "the saddle", "is": "a saddle", "energy_eV": 0.68, "lengths_Å": {"H145–C7": 1.62, "P143–H145": 1.59}, "angles_deg": {"P143–H145–C7": 106}, "imaginary_wavenumber_per_cm": 1444, "stiff_vibrations_per_cm": [1584, 2408], "bonded_neighbours_Å": {"C7": "C27 1.52, C23 1.52, C6 1.59", "P143": "H144 1.42, H145 1.59, C6 1.89", "H145": "P143 1.59"}, "bader_charges_e": {"C7": -0.1, "P143": 0.99, "H145": -0.1}, "moments_muB": {"cell": 1.0, "C7": 0.4, "P143": 0.34}, "gap_eV": {"r²SCAN+rVV10": 1.73, "HSE06-D3(BJ)": 2.38}, "dipole_e_Å": -0.16}, {"state": "the path's end", "is": "a minimum", "energy_eV": -1.01, "lengths_Å": {"H145–C7": 1.09, "P143–H145": 2.77}, "stiff_vibrations_per_cm": [2360, 3028], "bonded_neighbours_Å": {"C7": "H145 1.09, C27 1.54, C23 1.54, C6 1.65", "P143": "H144 1.42, C6 1.86", "H145": "C7 1.09"}, "bader_charges_e": {"C7": 0.01, "P143": 0.97, "H145": -0.02}, "moments_muB": {"cell": 1.0, "P143": 0.76}, "gap_eV": {"r²SCAN+rVV10": 1.85, "HSE06-D3(BJ)": 2.6}, "dipole_e_Å": -0.09}]}, "structures": {"about": "Positions in Å of the reacting groups and the atoms that hold them, with the vacuum along +z. The slab is periodic in its plane, so two bonded atoms may be printed a cell apart. The minima and saddles are r²SCAN+rVV10's.", "the path's start": "C6 4.26 3.77 12.22; C7 5.84 3.77 12.09; C23 6.21 2.50 11.39; C27 6.21 5.05 11.39; P143 3.74 3.77 14.02; H144 4.63 2.76 14.46; H145 4.63 4.79 14.46", "the saddle": "C6 4.24 3.78 12.19; C7 5.83 3.78 12.11; C23 6.21 2.50 11.39; C27 6.21 5.05 11.39; P143 4.19 3.93 14.08; H144 4.31 2.56 14.39; H145 5.75 3.95 13.72", "the path's end": "C6 4.23 3.78 12.22; C7 5.87 3.78 12.17; C23 6.20 2.50 11.38; C27 6.20 5.05 11.38; P143 3.67 3.87 14.00; H144 4.44 2.76 14.45; H145 6.32 3.78 13.17"}, "run_times": ["relaxations with the learned potential PET-MAD and D3(BJ) (145 atoms): 60 s on 8 vCPUs (AMD EPYC).", "search for the step's paths with the learned potential PET-MAD and D3(BJ) (145 atoms): 694 s on 16 vCPUs (AMD EPYC).", "r²SCAN+rVV10 relaxation in our DFT code, with the learned potential PET-MAD choosing the steps (145 atoms): 242 s on 16 vCPUs (Intel Xeon).", "r²SCAN+rVV10 single point in our DFT code, with a search for lower electronic states, 4 runs (145 atoms): 103 to 368 s each on 16 vCPUs (AMD EPYC 9755, Intel Xeon).", "r²SCAN+rVV10 search for saddles and their ends in our DFT code, with the learned potential PET-MAD choosing the steps (145 atoms): 664 s on 16 vCPUs (Intel Xeon).", "rev-vdW-DF2 single point in our DFT code, with a search for lower electronic states (145 atoms): 94 s on 16 vCPUs (AMD EPYC 9755).", "RPBE single point in our DFT code, with a search for lower electronic states (145 atoms): 76 s on 16 vCPUs (AMD EPYC 9755).", "HSE06-D3(BJ) single point in our DFT code, with a search for lower electronic states (145 atoms): 15 s on one H100.", "ωB97M-V single point in our DFT code, with a search for lower electronic states (145 atoms): 36 s on one H100.", "rev-vdW-DF2 single points on 2 structures in our DFT code, with a search for lower electronic states (145 atoms): 146 s on 16 vCPUs (AMD EPYC).", "RPBE single points on 2 structures in our DFT code, with a search for lower electronic states (145 atoms): 180 s on 16 vCPUs (AMD EPYC 9755).", "HSE06-D3(BJ) single points on 2 structures in our DFT code, with a search for lower electronic states (145 atoms): 29 s on one H100.", "ωB97M-V single points on 2 structures in our DFT code, with a search for lower electronic states (145 atoms): 64 s on one H100.", "r²SCAN+rVV10 force constants by finite differences in our DFT code, 3 runs (145 atoms): 424 to 1,283 s each on 16 vCPUs (AMD EPYC, AMD EPYC 9755, Intel Xeon).", "single points of a molecule or a capped cluster in HSE06-D3(BJ), ωB97M-V, r²SCAN+rVV10, in a triple-zeta basis, in our DFT code, 3 runs (15 atoms): 13 to 25 s each on 8 vCPUs (AMD EPYC 9755).", "CCSD(T) of a molecule or a capped cluster in a triple-zeta basis, with MP2 in a quadruple-zeta one, in our DFT code, 3 runs (15 atoms): 449 to 525 s each on 8 vCPUs (AMD EPYC, AMD EPYC 9755)."]}